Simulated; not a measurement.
{"material": "amorphous As₇Se₆₅Te₂₈", "family": "infrared chalcogenide glasses", "design": {"base": "Se", "second": "As", "second_percent": 7, "third": "Te", "third_percent": 28, "fourth": null, "fourth_percent": 0}, "nominal_atomic_percent": {"As": 7.0, "Se": 65.0, "Te": 28.0}, "method": "A learned potential (a NEP) made 4 melts of about 100 atoms at 1400 K. The DFT code then cooled them on r²SCAN+rVV10's own forces, from 1200 to 300 K at 14 K/ps under 0.3 GPa, at Γ, with large-core PAW datasets, a cutoff of 300 eV, a smearing of 0.15 eV, steps of 10 fs and a loose convergence of the electrons. It then relaxed the atoms and the volume at 0 K, with its usual datasets. The load was chosen to bring six trial glasses near their measured densities when a learned potential cooled them. So fast a quench leaves more disorder than a real glass has, and the composition may really crystallise or unmix. The DFT code calculated the cells in r²SCAN+rVV10 at Γ, without spin. A cell counts as relaxed if no force is over 0.15 eV/Å. A learned potential proposes how the ions follow a strain or a field, and directions in which it slides are pinned. That can leave one cell's modulus a fifth too high. The moduli are Voigt's averages, an upper bound. Neighbours are counted within 0.4 Å of the sum of their covalent radii but not across four-membered rings, and their means are over the atoms. The mean bond length averages each kind of bond's median. The formation energy is from the elements' crystals, in the same build and at the same cutoff but on their own k-meshes, with no correction. The electrons' responses are plain r²SCAN's. ε∞ and the Born charges are by perturbation theory, on a shifted 2×2×2 mesh. The spectrum is the DFT code's, of independent electrons on a 2×2×2 mesh, with the empty bands raised by HSE06's shift. Tauc's line is fitted where α is 100,000 to 400,000 per cm. The index is at 1550 nm, from that spectrum alone. The index leaves out the defects' absorption, below the Tauc gap or under 0.25 eV in r²SCAN. From that cut up to the foot of the range of Tauc's fit, or to 0.2 eV above the cut if that is higher, ε₂ is capped by a curve of Tauc's form, (1 − cut/E)², which is scaled to meet the spectrum there, so that ε₂ falls to zero with no step. That shape is a choice. The index's standard error holds the cut and the cap still. A nearly gapless cell's index can be a fifth from the others'. In plain r²SCAN the mean gap of the cells is 0.83 eV at Γ, but 0.72 eV on the spectrum's mesh, so a gap at Γ can overstate a cell's band gap.", "check_against_measurements": "None of these values has been checked against measurements.", "density_g_per_cm3": {"mean": 4.705, "standard_error": 0.028, "cells": 4}, "youngs_modulus_gpa": null, "refractive_index": {"mean": 3.112, "standard_error": 0.061, "cells": 4}, "static_dielectric_constant": {"mean": 12.777, "standard_error": 1.219, "cells": 3}, "tauc_gap_ev": {"mean": 1.128, "standard_error": 0.06, "cells": 4}, "mean_coordination": {"mean": 2.125, "standard_error": 0.021, "cells": 4}, "mean_bond_length_angstrom": {"mean": 2.495, "standard_error": 0.006, "cells": 4}, "formation_energy_ev_per_atom": {"mean": 0.067, "standard_error": 0.003, "cells": 4}, "reuss_lower_bound_on_youngs_modulus_gpa": null, "neighbours": {"As": {"Se": {"number": 2.643, "median_distance_angstrom": 2.426}, "Te": {"number": 0.357, "median_distance_angstrom": 2.659}}, "Se": {"As": {"number": 0.285, "median_distance_angstrom": 2.426}, "Se": {"number": 0.946, "median_distance_angstrom": 2.361}, "Te": {"number": 0.765, "median_distance_angstrom": 2.567}}, "Te": {"As": {"number": 0.089, "median_distance_angstrom": 2.659}, "Se": {"number": 1.777, "median_distance_angstrom": 2.567}, "Te": {"number": 0.339, "median_distance_angstrom": 2.791}}}, "spectrum": {"note": "Near and below the gap it includes the defect states that so fast a quench leaves. There one cell's transition can dominate, and so coarse a mesh can exaggerate it. Points that those lowest transitions dominate are left out.", "photon_energy_ev": [0.1, 1.1, 1.6, 2.1, 2.6, 3.1, 3.6, 4.1], "epsilon_2": [0.0, 0.626, 2.259, 6.979, 9.766, 10.994, 10.389, 9.247]}, "each_cells_hse06_gap_between_levels_at_gamma_ev": [1.414, 0.538, 1.264, 1.58], "hse06_shift_of_the_spectrum_ev": 0.449, "each_cells_refractive_index": [3.073, 3.171, 3.239, 2.956], "notes_on_the_results": {"why_null": "Values of youngs_modulus_gpa and reuss_lower_bound_on_youngs_modulus_gpa that aren't known to be sound are left out.", "remarks": ["Cell 2 gave no response to a field. Its gap in r²SCAN is under 0.25 eV, at Γ or on a 2×2×2 mesh, which is too narrow for a response to a field.", "HSE06's highest filled and lowest empty levels at Γ may be a defect's.", "HSE06's shift is how much further apart it puts the six levels on each side of the gap, on average, than r²SCAN does.", "Tauc's line is fitted to the cells' mean r²SCAN spectrum of independent electrons, raised by HSE06's shift, where α is 100,000 to 400,000 cm⁻¹.", "The cells that have a spectrum have a mean density of 4.705 g/cm³.", "The index depends on the place and the shape of its cut. With a linear ramp from 0.2 eV below the cut to 0.2 eV above it, in place of the cap, it would be 3.126."]}, "run_times": ["melt and quench on a learned NEP in LAMMPS, and an anneal on PET-MAD-S 1.6, of which only 4 hot melts are used here, 6 runs (98 to 102 atoms): 1,191 to 1,711 s each on 4 vCPUs (AMD EPYC).", "r²SCAN+rVV10 dynamics in the DFT code, for one of a quench's four stages, 16 runs (98 to 102 atoms): 155 to 273 s each on one H100.", "r²SCAN+rVV10 relaxation, 4 runs (98 to 102 atoms): 274 to 1,514 s each on 8 vCPUs (AMD EPYC, Intel Xeon).", "r²SCAN optical spectrum and HSE06 levels in the DFT code, 4 runs (98 to 102 atoms): 381 to 552 s each on 16 vCPUs (Intel Xeon).", "r²SCAN+rVV10 elastic constants in the DFT code, with the ions' moves proposed by the learned potential PET-MAD-S 1.6, 4 runs (98 to 102 atoms): 272 to 513 s each on 16 vCPUs (AMD EPYC, Intel Xeon).", "r²SCAN response to a field in the DFT code, 3 runs (98 to 102 atoms): 21 to 23 s each on one H100.", "r²SCAN+rVV10 force constants in the DFT code, along moves proposed by the learned potential PET-MAD-S 1.6, 3 runs (98 to 102 atoms): 202 to 242 s each on 16 vCPUs (AMD EPYC, Intel Xeon)."]}